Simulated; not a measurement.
{"formula": "SrCoCl4", "space_group": "I4_1/a", "property": "magnetic ground state among collinear orders", "method": {"name": "r²SCAN+U+rVV10 (U = 2.3 eV on Co)", "program": "dft", "known_error": "On oxides and halides with a U in our tests, it told rightly whether a magnet has a net moment or is an antiferromagnet in 158 of 184, missed measured ordered moments by 0.3 μB on average, and gave an order to 10 of 11 that really have none. Its competing phases and elements may have used any of our builds. Put on one zero, their energies agreed within 0.13 meV per atom in nine of ten, but about one magnetic run in fifty ended in another state."}, "notes": ["The moments are spins alone, and a site's is that within a sphere whose radius is about 0.4 of its atom's shortest bond.", "In our tests on five chlorides and bromides, the gap in r²SCAN with a U was up to 1.5 eV too narrow."], "caution": "Some of these results are doubtful; see the notes after them.", "structure": {"origin_choice": 2, "cell": {"a": 6.491, "c": 14.219}, "sites": [["Sr", "4a", 0, 0.25, 0.125], ["Co", "4b", 0, 0.25, 0.625], ["Cl", "16f", 0.16, 0.0075, 0.2921]], "relaxed_in": "r²SCAN+U+rVV10 (U = 2.3 eV on Co)", "starting_structure": "a calculated one, made by putting other elements into a structure from the Materials Project or the Crystallography Open Database and relaxing it with the learned potential PET-OMat"}, "values": {"magnetic_order": "antiferromagnetic", "kind_of_order_is_decided_in_this_method": true, "net_moment_μB_per_formula_unit": 0.0, "site_moments_μB": {"Co": [2.62, -2.62], "Cl": [0.04, -0.04]}, "list_of_orders": [{"order": "the ground state's order (spins opposed in all of the Co–Co pairs at 4.81 Å and none at 6.49 Å)", "energy_meV_per_magnetic_atom": -2.3}, {"order": "spins opposed in 1/4 of the Co–Co pairs at 4.81 Å and half at 6.49 Å", "energy_meV_per_magnetic_atom": -1.4}, {"order": "spins opposed in half of the Co–Co pairs at 4.81 Å and all at 6.49 Å", "energy_meV_per_magnetic_atom": -1.2}, {"order": "spins opposed in half of the Co–Co pairs at 4.81 Å and none at 6.49 Å", "energy_meV_per_magnetic_atom": -1.1}, {"order": "parallel spins", "energy_meV_per_magnetic_atom": 0}]}, "ground_state": {"method": "r²SCAN+U+rVV10", "program": "dft", "energy_above_hull_meV_per_atom": 24}, "notes_on_the_results": {"notes": ["By their coarse meshes of k-points, the list's energies can be several meV off.", "Spins are opposed in all of the Co–Co pairs at 4.81 Å and in none at 6.49 Å. The spins form alternating (001) layers, 3.6 Å apart.", "This is the lowest state found from seven collinear starts. The list's distances and energies, per Co, are from rougher runs with fewer k-points, on the structure relaxed from parallel spins. With the full k-points, and relaxed only where that promised a gain, this state lies 2.3 meV per Co below parallel spins. Relaxing this order promised next to no gain, so its structure is the one to which the parallel start relaxed. The list leaves out further states, from −0.9 up.", "The electrons with a U may settle in several states, and this is the lowest that a search found in this cell."]}}